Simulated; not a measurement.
{"formula": "Ba3EuF10", "space_group": "P-1", "property": "relaxed structure and formation energy", "method": {"name": "r²SCAN", "program": "dft", "known_error": "On oxides and halides in our tests, it missed measured formation enthalpies by 0.07 eV per atom and volumes by 1% on average. Its competing phases and elements may have used any of our builds. Put on one zero, their energies agreed within 0.13 meV per atom in nine of ten, but about one magnetic run in fifty ended in another state."}, "notes": ["A learned potential took the relaxation's first steps, and DFT finished it. No distortion of lower symmetry was looked for, except any that an order of spins or orbitals brings, so the crystal may be unstable against one.", "The hull is built from a list of measured and predicted phases of these elements, in the same method. Most of those were relaxed by a learned potential and then loosely by DFT, which in a few left the potential's cell as it was.", "The states at the Fermi level are averaged over about 0.1 eV.", "A label such as Ba1 counts that element's sites, in the structure's order.", "The formation energy is relative to bcc Ba, distorted bcc Eu (antiferromagnetic in r²SCAN) and F₂ molecules.", "r²SCAN can make the volume of a compound of divalent Eu 5% too small. It also binds trivalent Eu too weakly, by about 0.6 eV for each Eu atom beyond its usual error, in our test against measurement.", "r²SCAN can give a metal moments that are too large, or that the real one lacks, and can choose the wrong order."], "caution": "Some of these results are doubtful; see the notes after them.", "values": {"formation_energy_eV_per_atom": -3.835, "energy_above_hull_meV_per_atom": 12, "cohesive_energy_eV_per_atom": 5.06, "band_gap_eV": 0.0, "states_at_fermi_level_per_eV_per_atom": 0.35, "unenhanced_sommerfeld_coefficient_mJ_per_K2_per_mol_of_atoms": 0.83, "density_g_per_cm3": 5.39, "volume_Å3_per_atom": 16.6, "magnetic_order": "ferromagnetic", "kind_of_order_is_decided_in_this_method": false, "net_moment_μB_per_formula_unit": 5.0, "dimensions_of_bonding": 3, "is_polar": false, "nearest_neighbours_Å": {"F–F": 1.95, "Eu–F": 2.15, "Ba–F": 2.61}, "neighbours": {"Ba1": "10 F at 2.65 to 3.15 Å [1 more F at 3.51 Å]", "Ba2 and Ba4": "11 F at 2.67 to 3.22 Å", "Ba3": "10 F at 2.67 to 3.07 Å", "Ba5 and Ba6": "8 F at 2.61 to 2.74 Å [BaF₈ cube]", "Eu1 and Eu2": "8 F at 2.15 to 2.41 Å [EuF₈ square antiprism]", "F1": "1 Eu at 2.24 Å and 3 Ba (1 at 2.72, 1 at 3.15 and 1 at 3.22 Å)", "F2, F4, F6 and F12": "1 Eu at 2.15 to 2.22 Å and 2 Ba at 2.65 to 2.93 Å", "F3 and F5": "1 F at 1.95 Å, 1 Eu at 2.39 to 2.41 Å and 2 Ba at 2.71 to 2.85 Å", "F7, F8, F9, F10, F11, F17, F18, F19 and F20": "1 Eu at 2.25 to 2.32 Å and 3 Ba at 2.67 to 3.13 Å", "F13 and F14": "4 Ba at 2.62 to 2.75 Å", "F15 and F16": "4 Ba at 2.61 to 2.69 Å"}, "shortest_distances_of_other_pairs_Å": {"Ba–Eu": 3.92}, "lowest_mixture_of_other_formulas": [{"formula": "BaEuF5", "space_group": "C2/c", "share_of_atoms": 0.5, "formation_energy_eV_per_atom": -4.102, "structure_is_by_analogy": true}, {"formula": "BaF2", "space_group": "Fm-3m", "share_of_atoms": 0.429, "formation_energy_eV_per_atom": -4.183, "structure_is_from": "the Materials Project"}, {"formula": "F2", "space_group": "C2/c", "share_of_atoms": 0.071, "formation_energy_eV_per_atom": -0.048, "structure_is_from": "the Materials Project"}], "energy_above_that_mixture_meV_per_atom": 12}, "structure": {"cell": {"a": 8.758, "b": 10.633, "c": 10.741, "alpha": 70.32, "beta": 82.78, "gamma": 82.15}, "sites": [["Ba", "2i", 0.1028, 0.2168, 0.4566], ["Ba", "2i", 0.1129, 0.7088, 0.9488], ["Ba", "2i", 0.3308, 0.5868, 0.3096], ["Ba", "2i", 0.3387, 0.0663, 0.821], ["Ba", "2i", 0.3846, 0.3215, 0.0734], ["Ba", "2i", 0.3936, 0.817, 0.5658], ["Eu", "2i", 0.176, 0.9674, 0.2156], ["Eu", "2i", 0.1833, 0.4598, 0.7147], ["F", "2i", 0.074, 0.5084, 0.2495], ["F", "2i", 0.0783, 0.977, 0.7752], ["F", "2i", 0.0795, 0.2522, 0.8468], ["F", "2i", 0.0906, 0.7775, 0.3343], ["F", "2i", 0.0964, 0.0886, 0.9989], ["F", "2i", 0.1177, 0.5584, 0.5156], ["F", "2i", 0.1444, 0.1899, 0.2074], ["F", "2i", 0.1491, 0.4561, 0.9318], ["F", "2i", 0.1504, 0.6793, 0.7044], ["F", "2i", 0.1496, 0.9643, 0.4319], ["F", "2i", 0.2457, 0.84, 0.084], ["F", "2i", 0.2468, 0.3017, 0.6202], ["F", "2i", 0.3577, 0.3252, 0.3232], ["F", "2i", 0.3618, 0.0651, 0.5668], ["F", "2i", 0.3649, 0.5717, 0.0641], ["F", "2i", 0.3708, 0.814, 0.8123], ["F", "2i", 0.3861, 0.0657, 0.0864], ["F", "2i", 0.3912, 0.8417, 0.3084], ["F", "2i", 0.392, 0.3277, 0.8202], ["F", "2i", 0.3975, 0.5536, 0.5935]], "relaxed_in": "r²SCAN", "before_relaxation": {"source": "a guess, made by putting other elements into another crystal's structure, and relaxing or resizing it with learned potentials", "space_group": "Cmcm", "cell": {"a": 11.154, "b": 13.463, "c": 6.159}, "sites": [["Ba", "4c", 0, 0.1089, 0.25], ["Ba", "8g", 0.2157, 0.3886, 0.25], ["Eu", "4c", 0, 0.6835, 0.25], ["F", "8e", 0.1379, 0, 0], ["F", "8f", 0, 0.3999, 0.0538], ["F", "8g", 0.1682, 0.5911, 0.25], ["F", "16h", 0.1223, 0.2251, 0.527]]}}, "notes_on_the_results": {"notes": ["The crystal's relaxation began in space group Cmcm with 28 atoms in the primitive cell, and didn't keep that symmetry.", "Through its 8 to 11 F, each Ba shares faces with 0 to 2 Ba and 0 to 2 Eu, edges with 7 to 10 Ba and 1 to 2 Eu, and corners with 0 to 1 Ba and 0 to 1 Eu. Through its 8 F, each Eu shares faces with 3 Ba, edges with 5 Ba, and corners with 2 Ba.", "Another structure of this formula, one built by analogy with a form of Ba₃ZrF₁₀, in space group Cmcm, lies 4 meV per atom above the crystal, which counts as a tie, and has nearly the same volume.", "Its Eu has a moment of about 6 μB, which marks it as trivalent, or nearly so. The real trivalent ion has no moment in its ground state, since its orbital moment, which is left out here, cancels its spin. r²SCAN also puts its one empty majority-spin 4f level at or just above the Fermi level, which closes any real gap or makes it far too narrow.", "The magnetic order is undecided, since the lowest states are too close to rank with confidence.", "Any gap is under 0.05 eV. Its Fermi level lies less than 0.1 eV below a gap of about 0.4 eV, with 2 holes between them for every 56 atoms. r²SCAN puts europium's filled 4f states too high, which often closes a gap, and then makes its magnetic order unreliable. In that functional the crystal's electrons nearly fill whole bands, so the real one may well be a semiconductor."]}, "run_times": {"relaxation_and_ground_state": ["The learned potential PET-OMat, first guess at the structure, which DFT may not use (28 atoms): 24 s on 4 vCPUs (AMD EPYC).", "r²SCAN single point (28 atoms, 24 k-points, spin-polarised): 3.0 min on 4 vCPUs (Intel Xeon).", "r²SCAN relaxation, 5 runs (spin-polarised): from 86 s (28 atoms, 90 k-points, 9 steps) to 22 min (112 atoms, 24 k-points, 8 steps) on 16 vCPUs (Intel Xeon), summing to 53 min.", "r²SCAN single point, 20 runs (spin-polarised): from 12 s (28 atoms, 32 k-points, light settings) to 19 min (112 atoms, 64 k-points) on 16 vCPUs (Intel Xeon), summing to 61 min.", "r²SCAN single point with band energies, 3 runs (56 atoms, 96 k-points, spin-polarised): from 6.3 min (bands at 74 k-points) to 9.4 min (bands at 93 k-points) on 16 vCPUs (Intel Xeon), summing to 23 min.", "Together these used 37 vCPU-hours."]}}